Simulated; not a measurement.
{"formula": "Ge8Te7Se", "space_group": "R3m", "property": "point defect", "of": {"defect": "Ga on Ge's site", "site": ["Ge", "9b", 0.1585, 0.8415, 0.8318]}, "method": {"name": "r²SCAN+rVV10 supercell at one k-point, searched from several starting structures in PBEsol, corrected for its size, and set against HSE06's band edges, with the energies from a larger supercell of 128 atoms at four k-points", "program": "VASP 6.6.1, with our DFT code for the band edges and the permittivity, and pydefect 0.10.1 for the correction", "known_error": "Twenty donors' levels were 0.15 eV from measured ones on average, but the seven deeper than 0.1 eV were 0.4 off and the worst 1.4; formation energies were 0.5 eV off for Schottky and Frenkel pairs, nearly all in halides, and a like calculation of neutral oxygen vacancies was 0.8 eV off; those tests had no larger supercell."}, "notes": ["Only the nearest neighbours are listed, so longer bonds may be left out."], "caution": "Some of these results are doubtful; see the notes after them.", "structure": {"cell": {"a": 8.284, "c": 21.624}, "sites": [["Ge", "3a", 0, 0, 0], ["Ge", "3a", 0, 0, 0.4993], ["Ge", "9b", 0.1585, 0.8415, 0.8318], ["Ge", "9b", 0.1654, 0.8346, 0.334], ["Te", "3a", 0, 0, 0.2663], ["Te", "9b", 0.1665, 0.8335, 0.0991], ["Te", "9b", 0.1666, 0.8334, 0.5991], ["Se", "3a", 0, 0, 0.7716]], "relaxed_in": "r²SCAN+rVV10", "starting_structure": "an ordered model of a disordered alloy, made by putting other elements into a structure from the Materials Project or the Crystallography Open Database and relaxing it with the learned potential PET-OMat"}, "values": {"host_band_gap_eV": 0.62, "stable_charges": [0, -1], "transition_levels": [{"charges": "0/-1", "above_valence_band_eV": 0.0, "below_conduction_band_eV": 0.62, "kind": "shallow acceptor"}], "formation_energy_with_fermi_level_at_valence_band_top_eV": {"0": 0.88, "-1": 0.88}, "formation_energy_with_fermi_level_in_mid_gap_eV": 0.56, "growth_for_these_energies": {"favours_the_defect": "most", "chemical_potentials_from_elements_at_0_K_eV": {"Ga": -1.01, "Ge": 0.0}, "in_equilibrium_with": ["the phases into which the crystal would decompose, in its place", "elemental Ge", "solid GeTe from Alexandria", "solid Ga₂Se₃ from the Materials Project"]}}, "ground_state": {"method": "r²SCAN+rVV10", "program": "our DFT code", "energy_above_hull_meV_per_atom": 37, "magnetic_order": "none"}, "notes_on_the_results": {"notes": ["Charges from +1 to −1 were calculated, in a supercell of 64 atoms whose images lie 12.0 Å apart. There, at one mean-value k-point, away from Γ, VASP relaxed seven defect structures with PBEsol, and then, with r²SCAN+rVV10, the best at each charge that the defect held. A relaxation stops, often at its first step in the second functional, once it is predicted to gain under 4 meV more in the first or 8 meV in the second, and that gain is counted. One that runs out of steps may have up to 50 meV left. The size correction (after Kumagai and Oba) uses a static permittivity of 32 to 88 by axis, from our DFT code's perturbation theory with r²SCAN. That functional gives this crystal a direct gap of only 0.50 eV, so the permittivity is a rough one, from a coarse k-mesh that avoids the points of high symmetry. Of three sites it is on the one that is lowest at a charge of −1, by 0.07 and 0.08 eV in PBEsol. Its other charges were started only there, and on another site its levels may differ. Of the four sites that Ge has, only three were calculated.", "Aligned by the mean electrostatic potential, HSE06's valence-band top lies 0.08 eV below r²SCAN+rVV10's, and its conduction-band bottom 0.11 eV above r²SCAN+rVV10's, whose gap is 0.43 eV with the supercell's settings. These values leave out spin–orbit coupling, which narrows the ground state's gap by 0.08 eV. Unless it is said below, a deep level stays put while those edges move, so its depth changes by that edge's shift.", "With r²SCAN+rVV10, VASP also relaxed the states that the first supercell counted, and that come within 1 eV of being stable, in a larger supercell, of 128 atoms whose images lie 16.6 Å apart, and corrected them likewise. That changed their energies by −0.07 eV at −1. Those relaxations had one k-point, and the energies are from a last single point on a shifted 2×2×2 mesh, which is four k-points. In the first supercell the perfect crystal's atoms relaxed by 0.11 Å (root mean square) from the structure that gives its band edges, and in the larger by only 0.01 Å. So the first move is taken to be an artefact of that cell's one k-point, and those changes include undoing it. The search for the defect's site and structures, and for the charges that it holds, was made in the first cell, so a lower site or state may have been missed, and the bond lengths that are given here are rough. The results include those changes, while the structures and the energy of any state that wasn't run there are the first cell's. Counting from the valence-band top, the first cell alone gave (0/−1) shallow, under 0.01 eV from the valence-band top by a hydrogen-like model.", "The level (0/−1) is shallow: no deeper state of its hole was found by a search that began in PBEsol, and a hydrogen-like model with a calculated band mass of 0.2 free-electron masses binds it by under 0.01 eV.", "At a charge of −1, it has 1 Se at 2.70 Å and 5 Te at 2.90 to 3.28 Å, where Ge had 1 Se at 2.62 Å and 5 Te at 2.84 to 3.33 Å.", "These energies put the crystal 37 meV per atom above its competing phases of other formulas, so it is taken as level with them, which narrows the chemical potentials' range or fixes them.", "The remaining notes are on the crystal's structure and ground state.", "In r²SCAN+rVV10, a gap as narrow as this crystal's is often half the real one, or less."]}, "run_times": {"this_property": ["Our DFT code, r²SCAN single point (16 atoms, 3×3×3 k-mesh): 13 s on 4 vCPUs (Intel Xeon 6975P-C).", "Our DFT code, r²SCAN single point (16 atoms, 98 k-points): 8 s on 16 vCPUs (AMD EPYC).", "Our DFT code, r²SCAN single point with band energies (16 atoms, 4×4×4 k-mesh, bands at 51 k-points): 17 s on 16 vCPUs (AMD EPYC).", "Our DFT code, r²SCAN single point with band energies, 4 runs (16 atoms, 4×4×4 k-mesh): from 19 s (bands at 4 k-points) to 55 s (bands at 25 k-points) on 4 vCPUs (Intel Xeon), summing to 2.6 min.", "Our DFT code, HSE06 single point with band energies (16 atoms, 50 k-points, bands at 3 k-points): 10 min on 16 vCPUs (Intel Xeon).", "Our DFT code, r²SCAN DFPT permittivity and Born charges with their ground state (16 atoms, 25 k-points): 45 min on 4 vCPUs (Intel Xeon Platinum 8488C).", "Our DFT code, r²SCAN DFPT Γ-point phonons with their ground state (16 atoms, 25 k-points): 39 min on 16 vCPUs (Intel Xeon).", "pydefect, finite-size charge corrections, 8 runs: 3 to 4 s each on 4 vCPUs, summing to 27 s.", "Its runs, timed or not, include those on the perfect crystal, and any on an element, but not those behind its hull of competing phases."]}}